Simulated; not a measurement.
{"formula": "Al2SbAs", "space_group": "I-42d", "property": "spin–orbit splittings at the band edges", "method": {"name": "r²SCAN with spin–orbit coupling", "program": "dft", "known_error": "In our tests on 11 semiconductors with no atom heavier than tellurium, r²SCAN's split-off energies were typically 5% under the measured ones (in Carrier and Wei, arXiv:cond-mat/0403409), while its gaps are usually too narrow, and its spin splittings have had only one test against measurement (Sakano et al., arXiv:1205.3005)."}, "notes": ["The bands, and so the gap, were made self-consistent with spin–orbit coupling, with no atom moved.", "The remaining notes are on the crystal's structure and ground state.", "The gap in r²SCAN+rVV10 is typically 20 to 30% too narrow, by our tests.", "With spin–orbit coupling a gap in r²SCAN+rVV10 is usually too narrow, so it needn't be nearer the real one than the gap without."], "structure": {"cell": {"a": 5.915, "c": 11.782}, "sites": [["Al", "8d", 0.2764, 0.25, 0.125], ["Sb", "4a", 0, 0, 0], ["As", "4b", 0, 0, 0.5]], "relaxed_in": "r²SCAN+rVV10", "starting_structure": "a calculated one from the Alexandria database"}, "values": {"r²SCAN_gap_without_the_coupling_eV": 1.56, "r²SCAN_gap_with_the_coupling_eV": 1.43, "valence_top_at": "Γ", "conduction_bottom_at": "Γ", "valence_split_off_energy_eV": 0.48, "valence_spin_splitting_meV": 0, "valence_spin_splitting_coefficient_α_eV_Å": 0.06, "conduction_spin_splitting_meV": 0, "conduction_spin_splitting_coefficient_α_eV_Å": "under 0.05"}, "ground_state": {"method": "r²SCAN+rVV10", "program": "dft", "energy_above_hull_meV_per_atom": 19, "magnetic_order": "none"}, "notes_on_the_results": {"notes": ["Without the coupling, the valence edge at Γ has three levels within 63 meV. With it, the second pair of levels there lies 44 meV lower than the first, and the third 507 meV lower. That fits one threefold level which the crystal field has split, with a split-off energy of 483 meV, though the levels' orbitals weren't examined.", "Without the coupling, the conduction edge isn't a threefold level that lies clear of the other bands, so it gets no split-off energy.", "Spins at the valence edge: the band's two branches lie within 1 meV of each other. Near Γ they part by 2αk, with a linear coefficient α of 0.06 eV Å across [0 0 1] and next to nothing along it. The spins turn the opposite way to k as k goes round the point, in Dresselhaus's pattern. Their component along any one axis makes up at most 50% of their squared length, with each direction of k weighted by its splitting squared.", "Spins at the conduction edge: the band's two branches lie within 1 meV of each other. Near Γ they have no splitting that is linear in k, or one with a coefficient under 0.05 eV Å."]}, "run_times": {"this_property": ["r²SCAN single point, 2 runs (8 atoms): 4 s (75 k-points) and 8 s (200 k-points) on 4 vCPUs (AMD EPYC).", "r²SCAN single point with band energies, 2 runs (8 atoms, 75 k-points): 7 s (bands at 23 k-points) and 13 s (bands at 49 k-points) on 4 vCPUs (AMD EPYC).", "r²SCAN+SOC single point with band energies (8 atoms, 75 k-points, with a search for the band edges): 57 s on 16 vCPUs (Intel Xeon).", "Together these used 17 vCPU-minutes."]}}